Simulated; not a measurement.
{"step": "SiHF* → SiF* + H*", "face": "CoSi₂(110)", "about": "Part of a network of reactions for the thermal atomic layer deposition of CoSi2 on itself. The slab was cut from the crystal at rev-vdW-DF2's lattice (a = 5.349 Å), and is 7.6 Å thick, with its lowest 60% of atoms held and Co and Si outermost. In rev-vdW-DF2 its surface energy is 16% above that of the lowest face that was tried, (111), at chemical potentials midway between those of the film's equilibria with its two neighbouring solids. In rev-vdW-DF2's tests of this slab with Cl, CO and an adatom, a finer k-mesh than the energies' moved an energy of adsorption by up to 0.03 eV (1.8%), a wider cell (where the site was the same) by 0.02 eV (1.3%), and more held layers by 0.03 eV (1.8%), where the percentages are of those energies' mean size.", "method": "Plane-wave PAW DFT in our DFT code. rev-vdW-DF2 made the structures and vibrations, from starts that learned potentials proposed, and r²SCAN+rVV10, optB88-vdW and RPBE are single points on those structures. optB88-vdW is close kin to rev-vdW-DF2, so their agreement shows little, and RPBE has no dispersion, so it binds large fragments too weakly. A star marks what is adsorbed. Each fragment is alone in its cell on a clean face, where a film that grows is crowded and rough. Energies are electronic, with no zero-point energy unless they say so. The slab is Co30Si60, with its lowest 54 atoms held, in a cell of 1.21 nm² by 25 Å, with a dipole correction. Its k-mesh is 2×2 shifted for structures and 3×3 shifted for energies, which are extrapolated from a Gaussian smearing of 0.2 eV. Each energy had a search for lower electronic states. rev-vdW-DF2's also tested for a magnet, and the other methods have spin only where it found one. Wavenumbers are with the slab held still, so by the reduced mass the stretch of a bond to one of its atoms is too low, by up to about half where that atom is much the lighter. Reactants and products are each at their lowest found, and apart, from runs that aren't among those timed here. Atoms count as bonded within 1.22 times the sum of their covalent radii plus 0.1 Å, and hollows of different stacking aren't told apart.", "search": "The learned potential PET-MAD began 18 scans and 40 guesses with the bonds half made, and refined the lowest, which it also tried at 24 other places. Another learned potential climbed from 32 copies of the lowest tops. DFT tried 2 of the lowest paths, and a lower one may exist. Moves between sites and conformers are taken to be faster than the step. One calculator jumped between all these structures, which is the likely cause of any warning on its trajectory's energy.", "known_errors": ["Against 15 barriers of small molecules on Ru, Rh, Ir and NiAl, derived from measurements (three are those of functionals that match molecular beams, one of them RPBE), the mean absolute error was 0.41 eV (46% of the mean size) in rev-vdW-DF2, 0.50 (55%) in r²SCAN+rVV10, 0.35 (39%) in optB88-vdW and 0.16 (18%) in RPBE. On average rev-vdW-DF2 put the 7 from the gas 0.56 eV (77%) too low, the 5 splittings on the surface 0.29 eV (31%) too low and the 3 recombinations 0.28 eV (22%) too high. In rev-vdW-DF2, 29 differences between them of over 0.2 eV (0.87 on average) were 58% off, and 86% had the right sign. So rev-vdW-DF2 missed our pass mark (0.2 eV and 25%, with differences under 50% off and 85% right in sign). RPBE met it. Trends between faces are barely tested. No measured case had a halogen, a precursor or a large ligand, or was on Mo or a silicide.", "A random 162 steps were searched again on PET-MAD alone, about three times as hard and from another seed. In rev-vdW-DF2 its top was over 0.1 eV lower (about 14% of a typical barrier) in 24, and that much higher in 11. Only 10 of the lower ones were converged saddles that lead to the products, and those were at most 0.5 eV lower.", "As a test of the program alone, VASP made r²SCAN+rVV10 single points on the same structures for 1099 steps of smaller fragments without spin. Its barriers differed from our DFT code's by a mean 0.004 eV (0.6% of their mean size), and by at most 0.03."], "outcome": "The top is a saddle that was converged on DFT's forces, with a negative curvature along its mode. DFT relaxations from its two sides gave the structures before and after it. Those could stop at 0.05 eV/Å, so either may be a shelf and no true minimum.", "top_above_the_reactants_eV": {"rev-vdW-DF2": 0.24, "r²SCAN+rVV10": 0.12, "optB88-vdW": 0.31, "RPBE": 0.15, "range": "0.19 eV, 93% of their mean size (0.19 eV without RPBE)"}, "reaction_energy_eV": {"rev-vdW-DF2": -0.45, "r²SCAN+rVV10": -0.68, "optB88-vdW": -0.28, "RPBE": -0.5, "range": "0.40 eV, 84% of their mean size (0.40 eV without RPBE)", "signs": "agree"}, "rates": {"about": "By transition-state theory, at kT/h over the highest in free energy of the top and the two sides, with no tunnelling, diffusion or count of equivalent paths. Where two fragments meet, a constant is per site, and is to be multiplied by both coverages. The adsorbate's atoms vibrate harmonically on a rigid slab, with imaginary modes and those under 50 cm⁻¹ raised to that, which understates the entropy of what is loosely bound.", "°C": [200, 300, 400], "forward": {"rev-vdW-DF2_zero_point_change_to_the_top_eV": -0.06, "rev-vdW-DF2_prefactor_over_the_top_at_300_°C_per_s": "2.9e+12", "log10_rate_constant_per_s": {"rev-vdW-DF2": [10.5, 10.9, 11.1], "r²SCAN+rVV10": [11.8, 12.0, 12.1], "optB88-vdW": [9.8, 10.3, 10.6], "RPBE": [11.5, 11.7, 11.8], "range": [2.0, 1.7, 1.5], "range_without_RPBE": [2.0, 1.7, 1.5]}}, "backward": {"rev-vdW-DF2_zero_point_change_to_the_top_eV": -0.03, "rev-vdW-DF2_prefactor_over_the_top_at_300_°C_per_s": "7.5e+12", "log10_rate_constant_per_s": {"rev-vdW-DF2": [5.8, 7.1, 8.0], "r²SCAN+rVV10": [4.7, 6.1, 7.2], "optB88-vdW": [6.9, 8.0, 8.7], "RPBE": [6.2, 7.4, 8.3], "range": [2.2, 1.9, 1.5], "range_without_RPBE": [2.2, 1.9, 1.5]}}}, "in_rev-vdW-DF2": {"apart": {"SiHF*": "Si to 1 Co and 1 Si", "SiF*": "Si to 2 Co and 4 Si", "H*": "H to 1 Co and 1 Si"}, "along_the_path": {"before": {"eV_against_the_top_on_the_structures_mesh": -0.06, "parting_Si2–H3_Å": 1.77, "bonded": "Si to 2 Co and 2 Si; H to 1 Co"}, "top": {"eV_against_the_top_on_the_structures_mesh": 0.0, "parting_Si2–H3_Å": 2.3, "bonded": "Si to 2 Co and 2 Si; H to 1 Co"}, "after": {"eV_against_the_top_on_the_structures_mesh": -0.14, "parting_Si2–H3_Å": 2.89, "bonded": "Si to 2 Co and 2 Si; H to 1 Co and 1 Si"}}, "at_the_top": {"bonds_to_the_slab_Å": {"Si2–Si(s)": [2.27, 2.27], "Si2–Co(s)": [2.28, 2.38], "H3–Co(s)": [1.52]}, "own_bonds_Å": {"F1–Si2": 1.6}, "bader_charge_e": 0.05, "bader_charges_e": {"F1": -0.85, "Si2": 1.07, "H3": -0.17}, "work_function_eV": {"clean": 5.09, "with_it": 5.22}, "d_band_centre_of_the_bonded_atoms_when_clean_eV": -1.17, "largest_move_of_a_slab_atom_Å": 0.28, "wavenumbers_cm-1": "373i 102 122 227 279 317 387 882 1833", "structure_Å": "F1 0.00 0.00 3.18; Si2 -0.01 0.01 1.58; H3 1.17 -1.96 1.52; Co(s) -0.64 1.76 0.09; Co(s) 0.60 -1.65 0.15; Si(s) 1.47 0.64 -0.03; Si(s) -1.54 -0.48 -0.03"}}, "run_times": ["a search for a fragment's poses with the learned potential PET-MAD (93 atoms): 295 s on 16 vCPUs (Intel Xeon).", "a search for a step's saddles with the learned potential PET-MAD (93 atoms): 1,687 s on 16 vCPUs (AMD EPYC).", "rev-vdW-DF2 search for a saddle and its ends in our DFT code, with the learned potential PET-MAD choosing the steps, 2 runs (93 atoms): 252 to 1,816 s each on 16 vCPUs (AMD EPYC, Intel Xeon).", "rev-vdW-DF2 relaxation of a slab in our DFT code (90 atoms): 25 s on 16 vCPUs (AMD EPYC).", "rev-vdW-DF2 single point on a slab in our DFT code, with a search for lower electronic states, 3 runs (90 to 93 atoms): 59 to 470 s each on 16 vCPUs (AMD EPYC, Intel Xeon).", "r²SCAN+rVV10 single point on a slab in our DFT code, with a search for lower electronic states, 2 runs (90 to 93 atoms): 123 to 132 s each on 16 vCPUs (AMD EPYC).", "optB88-vdW single point on a slab in our DFT code, with a search for lower electronic states, 2 runs (90 to 93 atoms): 61 to 154 s each on 16 vCPUs (Intel Xeon).", "RPBE single point on a slab in our DFT code, with a search for lower electronic states, 2 runs (90 to 93 atoms): 38 to 57 s each on 16 vCPUs (AMD EPYC).", "searches for saddles and their ends with a learned potential, and not DFT (93 atoms): 24 s on one shared H100.", "rev-vdW-DF2 force constants of an adsorbate by finite differences in our DFT code (93 atoms): 242 s on 16 vCPUs (AMD EPYC)."]}